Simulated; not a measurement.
{"material": "amorphous Al₀.₆Er₀.₄O₁.₅ on GaN", "family": "amorphous insulators on GaN and silicon carbide", "design": {"channel": "GaN", "host": "Al", "guest": "Er", "share": 0.4, "nitrogen": 0}, "what": "one cell of amorphous Al₀.₆Er₀.₄O₁.₅", "formula": "Al26Er18O66", "method": "Quenched from the melt with the learned potential PET-MAD, which also gave the vibrations, and relaxed with its cell in r²SCAN (our DFT code). The gap with vibrations is from one snapshot, so its difference from the gap at rest is noisy. A gap is at Γ. It passes over one filled level for every 20 anions, and up to as many empty ones that are spread over fewer than ten atoms. The optical permittivity is from r²SCAN in VASP.", "check_against_measurements": {"summary": "Barriers for holes were compared with 18 photoemission values from three groups, mostly of simple oxides on GaN. A change of insulator within one group's values was 0.63 eV off, against 1.03 eV for predicting no change, but among the metal oxides alone it was hardly better than predicting no change. Barriers for electrons failed the same check (1.6 eV off, no better than no change), and oxynitrides, the interface's own dipole and the other properties are unchecked.", "properties": {"barrier for holes": {"bar": "missed, with an error in a change of 0.63 eV, where 0.5 was allowed and predicting no change gives 1.03", "least_change_taken_as_resolved": "0.65 eV"}}, "failed": {"barrier for electrons": "an error in a change of 1.63 eV, against a bar of 0.50 and 1.60 for predicting no change"}}, "known_limit": "Against 12 measured cases on GaN and SiC, ten of this method's conduction edges were within about 0.8 eV, as often high as low. MgO's was about 3 eV too low, and that of an oxide of Al and Ti 1.5 eV too high. So a change in the barrier for electrons between insulators was no better than predicting none. Where our DFT code holds a lanthanide's 4f shell in the core, it uses pslibrary's PAW files with an added f projector. That projector was set by agreement with VASP, so a repeat in VASP isn't wholly independent.", "caveats": ["The learned potential treated Er as Y. DFT has Er with its 4f shell in the core, so the edges leave out any 4f levels.", "By our own rule, a cell is partly crystallised if its cations' strongest Bragg peak is over half a perfect crystal's. Glassy ones have 0.15 to 0.4 of it, and some lie between.", "The hybrid's gaps of these glasses can miss those of real films by about 2 eV either way. Silica's is 9.9 eV against a measured 8.9 (Afanas'ev and Stesmans, 2000), and MgO's barriers on GaN are 2.3 eV for holes and 0.1 for electrons, against a measured 1.2 and 2.8 (Supardan and colleagues, 2019)."], "quench_ps": 14.1, "partly_crystallised": false, "density_g_cm3": 5.686, "optical_permittivity_zz": 3.142, "gap_ev": {"r2scan": 4.416, "hse06": 5.444, "dielectric_dependent_pbe0": 6.835, "dielectric_dependent_pbe0_with_vibrations": 6.455}, "cations": {"Al": {"anions_around": 4.308, "median_bond_angstrom": 1.781}, "Er": {"anions_around": 6.389, "median_bond_angstrom": 2.266}}, "largest_force_left_ev_angstrom": 0.043, "structure_from_learned_potential": {"lattice_angstrom": [[11.35, 0.0, 0.0], [0.0, 11.35, 0.0], [0.0, 0.0, 11.35]], "sites_fractional": [["Al", 0.568, 0.2187, 0.8049], ["O", 0.4138, 0.3367, 0.1517], ["O", 0.9356, 0.2651, 0.4294], ["Er", 0.8906, 0.852, 0.1009], ["O", 0.6645, 0.447, 0.1925], ["Er", 0.473, 0.5159, 0.2238], ["O", 0.0807, 0.0387, 0.3443], ["O", 0.292, 0.0301, 0.7207], ["Er", 0.0245, 0.5821, 0.2135], ["O", 0.8425, 0.8482, 0.9199], ["O", 0.6257, 0.3609, 0.4597], ["O", 0.6668, 0.817, 0.505], ["O", 0.8681, 0.2171, 0.0037], ["Er", 0.6801, 0.9314, 0.8767], ["O", 0.9507, 0.689, 0.3619], ["Al", 0.2023, 0.9255, 0.801], ["Er", 0.1297, 0.574, 0.7623], ["Er", 0.0399, 0.1274, 0.9576], ["Er", 0.4416, 0.8083, 0.3991], ["O", 0.3291, 0.7418, 0.097], ["Al", 0.7354, 0.9551, 0.556], ["O", 0.5072, 0.9521, 0.2777], ["O", 0.2027, 0.3137, 0.4538], ["Er", 0.9415, 0.2804, 0.2124], ["O", 0.2045, 0.5617, 0.9323], ["Al", 0.4611, 0.2385, 0.045], ["O", 0.9482, 0.4881, 0.4771], ["Al", 0.3969, 0.6296, 0.6556], ["O", 0.4642, 0.5813, 0.0308], ["Er", 0.9413, 0.8415, 0.7571], ["O", 0.7314, 0.5885, 0.4913], ["O", 0.9909, 0.0153, 0.1138], ["Er", 0.6909, 0.0236, 0.2838], ["Al", 0.3076, 0.0156, 0.017], ["Al", 0.73, 0.7025, 0.5965], ["O", 0.9632, 0.6573, 0.8184], ["Al", 0.5194, 0.4683, 0.5069], ["Al", 0.8294, 0.5864, 0.8168], ["O", 0.768, 0.9313, 0.7044], ["O", 0.4924, 0.1463, 0.6894], ["O", 0.6145, 0.2492, 0.062], ["O", 0.1761, 0.786, 0.7393], ["Al", 0.2211, 0.8127, 0.1866], ["O", 0.8277, 0.2275, 0.64], ["O", 0.424, 0.6753, 0.8019], ["Al", 0.4366, 0.8166, 0.8558], ["Al", 0.9194, 0.1518, 0.5393], ["O", 0.5094, 0.9086, 0.7555], ["O", 0.0629, 0.9745, 0.8395], ["O", 0.3153, 0.9003, 0.9116], ["Al", 0.6414, 0.2909, 0.2128], ["Al", 0.7331, 0.1484, 0.0332], ["O", 0.9098, 0.4452, 0.1273], ["Al", 0.2683, 0.3803, 0.5891], ["O", 0.132, 0.9027, 0.5328], ["O", 0.2664, 0.5206, 0.1817], ["Al", 0.0538, 0.375, 0.4566], ["O", 0.8225, 0.6568, 0.1549], ["O", 0.4692, 0.5704, 0.4029], ["O", 0.353, 0.7518, 0.5705], ["O", 0.421, 0.0928, 0.0891], ["Er", 0.242, 0.3242, 0.2562], ["Al", 0.1133, 0.057, 0.1986], ["O", 0.5472, 0.1868, 0.2872], ["O", 0.555, 0.708, 0.2249], ["O", 0.4052, 0.0043, 0.5102], ["Er", 0.824, 0.2972, 0.8194], ["O", 0.7668, 0.2003, 0.2238], ["Al", 0.4881, 0.7321, 0.0878], ["Al", 0.3201, 0.1691, 0.8027], ["O", 0.5406, 0.8159, 0.9717], ["O", 0.2263, 0.9659, 0.1377], ["O", 0.2908, 0.5195, 0.6592], ["O", 0.7483, 0.5311, 0.9435], ["O", 0.1177, 0.2069, 0.1509], ["Al", 0.9681, 0.635, 0.5066], ["O", 0.6811, 0.134, 0.8742], ["Al", 0.7776, 0.5181, 0.0968], ["Al", 0.4359, 0.0016, 0.6596], ["O", 0.6554, 0.0616, 0.479], ["Al", 0.0944, 0.2622, 0.6944], ["O", 0.8767, 0.0062, 0.5022], ["Al", 0.1987, 0.7749, 0.5825], ["O", 0.6259, 0.3577, 0.7903], ["O", 0.238, 0.1235, 0.93], ["O", 0.3114, 0.1417, 0.3194], ["O", 0.2525, 0.2667, 0.7074], ["Er", 0.2128, 0.0734, 0.4831], ["O", 0.0746, 0.7665, 0.1617], ["O", 0.064, 0.1466, 0.5979], ["Er", 0.5738, 0.5415, 0.8337], ["O", 0.4366, 0.2326, 0.8913], ["O", 0.8454, 0.4629, 0.7262], ["O", 0.5305, 0.5524, 0.6379], ["O", 0.8135, 0.875, 0.2871], ["Er", 0.9864, 0.8822, 0.4046], ["O", 0.2711, 0.8127, 0.3302], ["O", 0.0701, 0.4095, 0.2977], ["Al", 0.4322, 0.0823, 0.2473], ["O", 0.8855, 0.7447, 0.5842], ["O", 0.7117, 0.668, 0.7494], ["Al", 0.2987, 0.5893, 0.0443], ["O", 0.0184, 0.2627, 0.8241], ["O", 0.7226, 0.001, 0.077], ["O", 0.097, 0.3991, 0.6223], ["Er", 0.795, 0.4023, 0.5444], ["O", 0.1091, 0.6528, 0.5617], ["Er", 0.5201, 0.1959, 0.487], ["Er", 0.7381, 0.6981, 0.3275], ["O", 0.4129, 0.3554, 0.5342]]}, "structure_after_r2scan": {"lattice_angstrom": [[11.421, -0.309, -0.085], [-0.309, 11.209, -0.097], [-0.085, -0.097, 10.888]], "sites_fractional": [["Al", 0.565, 0.2341, 0.817], ["O", 0.4222, 0.3257, 0.1808], ["O", 0.9353, 0.2777, 0.4413], ["Er", 0.9103, 0.8193, 0.1021], ["O", 0.663, 0.456, 0.2104], ["Er", 0.479, 0.5096, 0.2062], ["O", 0.0603, 0.1013, 0.3547], ["O", 0.28, 0.0337, 0.703], ["Er", 0.0052, 0.5698, 0.2402], ["O", 0.8361, 0.8645, 0.9359], ["O", 0.6455, 0.3499, 0.4257], ["O", 0.669, 0.7969, 0.5015], ["O", 0.8755, 0.1986, 0.0189], ["Er", 0.6784, 0.9481, 0.8871], ["O", 0.9381, 0.7218, 0.3601], ["Al", 0.1958, 0.9227, 0.7873], ["Er", 0.1299, 0.5937, 0.7402], ["Er", 0.0405, 0.1202, 0.962], ["Er", 0.4481, 0.7718, 0.3803], ["O", 0.3356, 0.734, 0.1002], ["Al", 0.73, 0.9425, 0.5592], ["O", 0.4855, 0.932, 0.2787], ["O", 0.215, 0.3242, 0.4608], ["Er", 0.9481, 0.2571, 0.2267], ["O", 0.2144, 0.559, 0.9039], ["Al", 0.469, 0.2316, 0.0669], ["O", 0.9476, 0.5051, 0.4431], ["Al", 0.4038, 0.6453, 0.6446], ["O", 0.471, 0.5824, 0.017], ["Er", 0.9251, 0.8351, 0.768], ["O", 0.7113, 0.5617, 0.4901], ["O", 0.004, 0.9833, 0.1605], ["Er", 0.6689, 0.0097, 0.2781], ["Al", 0.3038, 0.0084, 0.0181], ["Al", 0.7094, 0.6788, 0.6057], ["O", 0.968, 0.6613, 0.8411], ["Al", 0.5576, 0.4847, 0.4941], ["Al", 0.8367, 0.5775, 0.8264], ["O", 0.7672, 0.927, 0.7119], ["O", 0.4745, 0.1559, 0.7049], ["O", 0.6193, 0.2627, 0.0867], ["O", 0.1725, 0.791, 0.7024], ["Al", 0.2195, 0.7935, 0.1884], ["O", 0.8163, 0.2254, 0.6412], ["O", 0.4278, 0.6805, 0.799], ["Al", 0.4348, 0.8268, 0.8459], ["Al", 0.9171, 0.1551, 0.5453], ["O", 0.5052, 0.9229, 0.7432], ["O", 0.0607, 0.9619, 0.8431], ["O", 0.31, 0.8966, 0.9015], ["Al", 0.6436, 0.2955, 0.2593], ["Al", 0.73, 0.1618, 0.0582], ["O", 0.8991, 0.4232, 0.1499], ["Al", 0.3053, 0.3842, 0.5858], ["O", 0.1316, 0.9136, 0.4853], ["O", 0.2828, 0.502, 0.1638], ["Al", 0.0629, 0.3899, 0.4608], ["O", 0.8294, 0.641, 0.1576], ["O", 0.4782, 0.5724, 0.3915], ["O", 0.3638, 0.7708, 0.56], ["O", 0.4185, 0.0847, 0.0998], ["Er", 0.2423, 0.325, 0.2487], ["Al", 0.1381, 0.0658, 0.2179], ["O", 0.5387, 0.1693, 0.3061], ["O", 0.5661, 0.7096, 0.2172], ["O", 0.3962, 0.055, 0.4942], ["Er", 0.8284, 0.2962, 0.8271], ["O", 0.7624, 0.1941, 0.2414], ["Al", 0.4917, 0.737, 0.0812], ["Al", 0.3271, 0.1749, 0.8008], ["O", 0.5386, 0.8299, 0.9669], ["O", 0.2246, 0.9488, 0.1426], ["O", 0.297, 0.5302, 0.6392], ["O", 0.7531, 0.5042, 0.9462], ["O", 0.1182, 0.2022, 0.1354], ["Al", 0.9671, 0.6537, 0.4989], ["O", 0.68, 0.1544, 0.8805], ["Al", 0.7765, 0.4972, 0.1058], ["Al", 0.4242, 0.0086, 0.645], ["O", 0.64, 0.0409, 0.4909], ["Al", 0.0982, 0.2805, 0.705], ["O", 0.8663, 0.0084, 0.499], ["Al", 0.2067, 0.7833, 0.5193], ["O", 0.6226, 0.3692, 0.7697], ["O", 0.2398, 0.1171, 0.9258], ["O", 0.2767, 0.1243, 0.2981], ["O", 0.2576, 0.2804, 0.7084], ["Er", 0.2027, 0.0974, 0.4947], ["O", 0.0813, 0.7282, 0.1493], ["O", 0.0581, 0.155, 0.6124], ["Er", 0.5734, 0.5446, 0.8343], ["O", 0.4383, 0.2482, 0.9088], ["O", 0.8559, 0.4593, 0.7252], ["O", 0.5459, 0.5882, 0.6279], ["O", 0.7961, 0.8719, 0.268], ["Er", 0.9706, 0.9229, 0.3688], ["O", 0.2625, 0.7754, 0.3432], ["O", 0.0813, 0.4031, 0.2963], ["Al", 0.4159, 0.0675, 0.2709], ["O", 0.8722, 0.7163, 0.6022], ["O", 0.7183, 0.661, 0.7703], ["Al", 0.3012, 0.5833, 0.0288], ["O", 0.0184, 0.2623, 0.8369], ["O", 0.6875, 0.0141, 0.0802], ["O", 0.0768, 0.4128, 0.6269], ["Er", 0.8128, 0.3994, 0.5387], ["O", 0.1154, 0.6523, 0.5262], ["Er", 0.5437, 0.1981, 0.5077], ["Er", 0.7355, 0.693, 0.3234], ["O", 0.45, 0.3674, 0.5399]]}, "run_times": ["r²SCAN and HSE06 on the channel's crystal in our DFT code (4 atoms): 11 s on 16 vCPUs (Intel Xeon).", "melt, quench and vibrations of the glass with PET-MAD, 6 runs (110 atoms): 2,093 to 2,158 s each on 4 vCPUs (AMD EPYC).", "r²SCAN relaxation of the glass in our DFT code, 6 runs (110 atoms): 193 to 524 s each on 16 vCPUs (AMD EPYC, Intel Xeon).", "levels of the glass in our DFT code, once with HSE06 and twice with dielectric-dependent PBE0, 6 runs (110 atoms): 209 to 415 s each on 16 vCPUs (AMD EPYC, Intel Xeon).", "melt and quench of the insulator on the channel with PET-MAD, 10 runs (297 atoms): 701 to 1,843 s each on 16 vCPUs (AMD EPYC, Intel Xeon).", "r²SCAN relaxation of the stack in our DFT code, 10 runs (387 atoms): 411 to 1,306 s each on 16 vCPUs (Intel Xeon)."]}